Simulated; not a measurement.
{"formula": "TbAgSn", "space_group": "P6_3mc", "property": "electron–phonon coupling and superconductivity", "method": {"name": "Harmonic phonons and their coupling to the electrons by linear response in r²SCAN, without spin–orbit coupling, and then the isotropic Eliashberg equations, with an assumed μ* of 0.13, the conventional value (arXiv:cond-mat/9604124), which we take at the phonons' root mean square energy", "program": "our DFT code", "known_error": "In our tests on 39 superconductors it gave 0.3 to 5.5 times the measured transition temperature, and typically 1.3 times, on 20 its λ was typically 1.5 times the value inferred from experiment, and a few metals that hardly superconduct, or don't, got transitions of up to 12 K, but no crystal in those tests has 4f moments."}, "notes": ["The mesh of phonons stands for a supercell 14 Å wide. The electrons' smearing of 0.4 eV, with which the phonons were calculated, can hide a weak charge-density wave. For the sums over the Fermi surface, the phonons and their coupling were interpolated onto a much denser mesh.", "With an eighth of the points on the mesh for the Fermi surface, λ comes out within 1%. The full mesh's density of states is within 3% of the converged one. The phonons' own mesh wasn't refined. At q = (0.5, 0, 0) and q = (0.5, 0, 0.5) in the reciprocal axes of the cell that is given, where a distortion would double the primitive cell, the phonons are merely interpolated, so an instability there could be missed.", "The 4f moments of Tb, which would break the pairs and could remove any transition, are left out.", "A transition temperature of zero means that none was found down to 0.1 K.", "The remaining notes are on the crystal's structure and ground state.", "Tb is calculated as trivalent, with its 4f electrons held in the core, so their moment and levels are left out. Its PAW file is pslibrary's, regenerated with an added f projector that was set by agreement with VASP.", "The ground state's values with spin–orbit coupling are our DFT code's without it, plus the changes that VASP finds in r²SCAN, since our DFT code can't add it with our PAW files that hold 4f electrons in the core."], "values": {"electron_phonon_coupling_lambda": 0.08, "lambda_by_the_element_that_moves": {"Tb": 0.03, "Ag": 0.03, "Sn": 0.03}, "three_lowest_branches_share_of_lambda_percent": 19, "most_strongly_coupled_share_of_the_zone_that_gives_half_of_lambda_percent": 17, "superconducting_temperature_without_4f_moments_K": 0.0, "superconducting_temperature_at_other_mu_star_without_4f_moments_K": {"0.10": 0, "0.16": 0}, "superconducting_temperature_anisotropic_without_4f_moments_K": 0.0, "sommerfeld_coefficient_with_phonon_enhancement_mJ_per_K2_per_mol_of_formula_units": 0.93, "states_of_both_spins_at_fermi_level_per_eV_per_atom": 0.12, "plasma_energy_eV": 1.9, "root_mean_square_fermi_speed_1e6_m_per_s": 0.51, "coupling_weighted_logarithmic_mean_phonon_energy_meV": 11, "coupling_weighted_root_mean_square_phonon_energy_meV": 13, "lambda_times_mean_square_phonon_energy_meV2": 14, "phonon_energy_below_which_half_of_lambda_lies_meV": 11, "highest_phonon_energy_meV": 21}, "structure": {"cell": {"a": 4.707, "c": 7.444}, "sites": [["Tb", "2a", 0, 0, 0], ["Ag", "2b", "1/3", "2/3", 0.1846], ["Sn", "2b", "1/3", "2/3", 0.78]], "relaxed_in": "r²SCAN", "starting_structure": "a calculated one from the Materials Project"}, "ground_state": {"method": "r²SCAN", "program": "our DFT code", "energy_above_hull_meV_per_atom": 0, "magnetic_order_without_4f_moments": "none"}, "run_times": {"this_property": ["Our DFT code, r²SCAN single point, 2 runs (6 atoms): 4 s (75 k-points) and 15 s (847 k-points) on 4 vCPUs (Intel Xeon).", "Our DFT code, r²SCAN relaxation (6 atoms, 320 k-points, 2 steps): 13 s on 4 vCPUs (Intel Xeon).", "Our DFT code, r²SCAN DFPT electron–phonon coupling with its ground state, Boltzmann resistivity and Eliashberg equations (6 atoms, 144 k-points, 18-point q-mesh, 3,888-point fine k- and q-mesh): 18 min on 16 vCPUs (Intel Xeon).", "Together these used 4.9 vCPU-hours."]}}